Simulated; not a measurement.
{"molecule": "MgBr(OH)", "what": "The cross section and rate for the ionisation of bromo(hydroxo)magnesium by electrons, with its polarisability, in the gas", "formula": "HBrMgO", "ligands": {"OH": "hydroxo"}, "about": "Each species is calculated as one molecule in vacuum, in its lowest form found. Molecules are chosen to fill series, and some have never been made.", "series": ["The ions of Mg(OH)X, in the gas", "The ions of MgBrX, in the gas", "The ions of MgBr₂₋ₙ(OH)ₙ, in the gas"], "method": {"structure": "The lowest form found of the neutral, a singlet, from starts that the learned potential OrbMol-v2 proposed. It was relaxed in ωB97X-D3(BJ), in PySCF.", "cross_section": "The binary-encounter-Bethe (BEB) model of Kim and Rudd (Phys. Rev. A 50, 3954), a formula with no fitted constant, on the binding and kinetic energies of Hartree–Fock orbitals from PySCF 2.15.1. Those are in def2-TZVP. The level with the largest share (81%) of the orbital that ωB97X-D3(BJ)'s ion lacks is moved to ωB97M-V's vertical ionisation energy, as is any that lies above that, and the others keep Hartree–Fock's energies, which are often too deep. The rates depend strongly on those levels, so they're rougher than the peak. It's the total over all the ions that a collision gives, but leaves out excitation followed by autoionisation. Orbitals of like energies are listed together. Atoms beyond Ne have that basis uncontracted, and SBKJC core potentials, after Huo and Kim (Chem. Phys. Lett. 319, 576). Ionisation from those cores is left out.", "on_G₀W₀'s_levels": "The same sum, on ωB97X-D3(BJ)'s orbitals in that basis, with their binding energies from PySCF's G₀W₀ (density-fitted, by analytic continuation), and with no level moved. Each estimates a band of the photoelectron spectrum, without spin–orbit coupling, though beyond about 20 eV a real band often breaks up into satellites. Levels that DFT puts deeper than 40 eV only keep DFT's energies, and are marked so. A level's make-up is Löwdin's, in the free atoms' orbitals.", "dipole_and_polarisability": "ωB97M-V without its VV10 term, in PySCF, with all electrons in x2c-TZVPPall and diffuse functions. The polarisability is the electronic part alone, from the dipole in small static fields."}, "checks_against_measurements": ["On 13 measured peak cross sections of main-group molecules (etchants, CO2 and halides of Si, Ga, Ge and Sn), BEB on Hartree–Fock's levels is off by a mean of 1.54 Å² (20.6%), and it misses the limits that were set beforehand (20% in values, 50% in their differences, and 85% of those with the right sign). Its mean signed error is -9.8%, and its largest is 3.71 Å². Its differences between related molecules are 38% off, and 10 of the 11 that are clearly not zero have the right sign. On those 13, BEB on G₀W₀'s levels is off by 22.7%, and misses the limits too. On 7 more (alcohols, oxides of nitrogen and C2H2), which are too few to judge, the two are off by 12.5% and 20.6%, or 16.1% and 19.5% with a rough value for SiMe4.", "The rates, and the cross sections away from the peak, aren't checked.", "On 240 measured photoelectron bands up to 20 eV, of 50 small closed-shell molecules with no metal (matched in order), G₀W₀ is off by a mean of 0.24 eV (1.6%) and at most 1.0 eV, which passes the limit of 3% that was set beforehand. On 58 measured first bands of closed shells, many with heavy atoms, G₀W₀ is off by a mean of 0.15 eV (1.3%) and at most 0.5 eV, which passes the limit of 3% that was set beforehand. Radicals' aren't checked.", "On 16 measured polarisabilities (of hydrides, halides, three metallocenes and OsO4), ωB97M-V is off by a mean of 0.31 Å³ (3.6%), which passes the limit of 6% that was set beforehand, as do its trends. It had no case like this one, so this counts as unchecked."], "vertical_ionisation_energy_eV": {"ωB97M-V": 10.65, "PBE0-D3(BJ)": 10.21, "r²SCAN-D4": 9.96, "B2GP-PLYP-D3(BJ)": 10.69, "CCSD(T)": 10.82}, "Hartree–Fock_orbitals_[binding_eV,kinetic_eV,electrons]": [[11.0, 16.9, 4, "moved to the ionisation energy"], [12.2, 16.7, 2], [12.5, 55.4, 4], [17.6, 50.3, 2], [27.1, 13.0, 2], [34.1, 72.8, 2], [557.9, 794.4, 2]], "BEB_cross_section_Å²": {"12 eV": 0.427, "15 eV": 1.92, "20 eV": 4.07, "30 eV": 6.58, "50 eV": 8.3, "70 eV": 8.47, "100 eV": 8.01, "200 eV": 6.14, "500 eV": 3.52, "1000 eV": 2.11}, "its_peak": {"eV": 64, "Å²": 8.49}, "BEB_rate_coefficient_for_Maxwellian_electrons_m³_per_s": {"kT = 2 eV": {"value": 2.7e-16, "with_the_methods'_highest_and_lowest_ionisation_energies": [2.5e-16, 3.9e-16]}, "kT = 3 eV": {"value": 2.3e-15, "with_the_methods'_highest_and_lowest_ionisation_energies": [2.2e-15, 2.9e-15]}, "kT = 5 eV": {"value": 1.4e-14, "with_the_methods'_highest_and_lowest_ionisation_energies": [1.4e-14, 1.7e-14]}, "kT = 10 eV": {"value": 6.8e-14, "with_the_methods'_highest_and_lowest_ionisation_energies": [6.7e-14, 7.6e-14]}}, "on_G₀W₀'s_levels": {"G₀W₀_levels_[binding_eV,kinetic_eV,electrons,make-up]": [[10.8, 18.7, 4, "95% Br 4p"], [11.4, 54.2, 4, "94% O 2p"], [11.9, 17.0, 2, "90% Br 4p"], [16.6, 51.4, 2, "76% O 2p"], [23.3, 13.3, 2, "96% Br 4s"], [29.7, 73.5, 2, "78% O 2s"], [521.5, 793.9, 2, "100% O 1s", "DFT's"]], "BEB_cross_section_Å²": {"12 eV": 0.467, "15 eV": 2.11, "20 eV": 4.36, "30 eV": 7.04, "50 eV": 8.88, "70 eV": 9.06, "100 eV": 8.56, "200 eV": 6.55, "500 eV": 3.75, "1000 eV": 2.25}, "its_peak": {"eV": 64, "Å²": 9.08}, "BEB_rate_coefficient_for_Maxwellian_electrons_m³_per_s": {"kT = 2 eV": 3e-16, "kT = 3 eV": 2.5e-15, "kT = 5 eV": 1.5e-14, "kT = 10 eV": 7.3e-14}, "agreement": "Its first level, at 10.75 eV, is within 1% of ωB97M-V's vertical ionisation energy without its spin–orbit shift. Its peak is 7% above that on Hartree–Fock's levels, and its rate at kT = 3 eV is 9% above theirs."}, "in_ωB97M-V": {"dipole_moment_D": 1.89, "mean_polarisability_Å³": 7.06}, "atoms_in_ωB97X-D3(BJ)_Å": "Mg 0.000 0.000 0.000; Br -0.759 -0.729 -2.067; O 0.569 0.550 1.564; H 0.888 0.848 2.404", "run_times": ["ωB97X-D3(BJ) relaxations of a neutral species, with its vibrations, and its single points in four functionals and with spin–orbit coupling, and its ions at that structure, its Hartree–Fock orbitals and its dipole in small fields, in PySCF (4 atoms): 180 s on 4 vCPUs (AMD EPYC).", "ωB97X-D3(BJ) single points of a neutral and its cation, with the neutral's Hartree–Fock orbitals and G0W0 levels, in PySCF (4 atoms): 22 s on 4 vCPUs (AMD EPYC)."]}